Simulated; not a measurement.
{"formula": "C7H14ClNO6", "space_group": "P-1", "property": "electric field gradients and quadrupole couplings", "method": {"name": "r²SCAN+rVV10", "program": "dft", "known_error": "In our tests on 74 crystals, 83 quadrupole couplings of various elements lay typically 10% from the measured ones, and within 25% four times in five, though small ones can be far off."}, "notes": ["The gradients are for atoms at rest. Vzz is the tensor's principal value of largest size. A coupling is the size of eQVzz/h, for the isotope's tabulated quadrupole moment Q (Stone, IAEA, INDC(NDS)-0833, 2021). A site's number counts its element's sites in the structure's order.", "Our tests had no ²H, and no ¹⁴N in a molecule. Where water or a CH₃, NH₃ or NH₄ group turns, a measured coupling is an average, and can be far smaller.", "The remaining notes are on the crystal's structure and ground state.", "In a crystal of molecules, the gap in r²SCAN+rVV10 was typically 35 to 45% narrower than by G₀W₀ in our tests."], "caution": "Some of these results are doubtful; see the notes after them.", "structure": {"cell": {"a": 6.026, "b": 7.576, "c": 12.081, "alpha": 71.95, "beta": 85.87, "gamma": 84.57}, "sites": [["C", "2i", 0.0267, 0.0668, 0.2763], ["C", "2i", 0.1609, 0.8798, 0.2965], ["C", "2i", 0.1985, 0.3123, 0.9839], ["C", "2i", 0.2646, 0.1888, 0.102], ["C", "2i", 0.2652, 0.8511, 0.1837], ["C", "2i", 0.3303, 0.8479, 0.3909], ["C", "2i", 0.4747, 0.2409, 0.1404], ["H", "2i", 0.0431, 0.2736, 0.9602], ["H", "2i", 0.0765, 0.2599, 0.5774], ["H", "2i", 0.0849, 0.6015, 0.3561], ["H", "2i", 0.1791, 0.4563, 0.9844], ["H", "2i", 0.2262, 0.3645, 0.7218], ["H", "2i", 0.2216, 0.6671, 0.6785], ["H", "2i", 0.2447, 0.874, 0.4676], ["H", "2i", 0.331, 0.2999, 0.9201], ["H", "2i", 0.4024, 0.7044, 0.4131], ["H", "2i", 0.4485, 0.3816, 0.147], ["H", "2i", 0.392, 0.7647, 0.9248], ["H", "2i", 0.4616, 0.5779, 0.6606], ["H", "2i", 0.465, 0.9398, 0.3624], ["H", "2i", 0.4757, 0.8526, 0.7754], ["O", "2i", 0.0777, 0.2047, 0.1822], ["O", "2i", 0.1257, 0.9125, 0.6571], ["O", "2i", 0.1645, 0.2359, 0.7398], ["O", "2i", 0.2951, 1.0021, 0.0931], ["O", "2i", 0.312, 0.5492, 0.6949], ["O", "2i", 0.3115, 0.6982, 0.1745], ["N", "2i", 0, 0.7353, 0.3418], ["Cl", "2i", 0.2262, 0.3349, 0.4167]], "relaxed_in": "r²SCAN+rVV10", "starting_structure": "a measured one from the Crystallography Open Database"}, "values": {"sites": {"C1": {"Vzz_1e21_V_per_m2": -3.28, "asymmetry": 0.96}, "C2": {"Vzz_1e21_V_per_m2": 2.73, "asymmetry": 0.4}, "C3": {"Vzz_1e21_V_per_m2": 1.27, "asymmetry": 0.3}, "C4": {"Vzz_1e21_V_per_m2": -5.45, "asymmetry": 0.8}, "C5": {"Vzz_1e21_V_per_m2": -3.29, "asymmetry": 0.9}, "C6": {"Vzz_1e21_V_per_m2": 2.36, "asymmetry": 0.09}, "C7": {"Vzz_1e21_V_per_m2": 1.26, "asymmetry": 0.28}, "H1": {"Vzz_1e21_V_per_m2": 2.8, "asymmetry": 0.04, "isotope": "2H", "quadrupole_coupling_size_MHz": 0.193, "highest_NQR_line_MHz": 0.147}, "H2": {"Vzz_1e21_V_per_m2": 2.05, "asymmetry": 0.11, "isotope": "2H", "quadrupole_coupling_size_MHz": 0.142, "highest_NQR_line_MHz": 0.11}, "H3": {"Vzz_1e21_V_per_m2": 1.98, "asymmetry": 0.12, "isotope": "2H", "quadrupole_coupling_size_MHz": 0.137, "highest_NQR_line_MHz": 0.107}, "H4": {"Vzz_1e21_V_per_m2": 2.84, "asymmetry": 0.03, "isotope": "2H", "quadrupole_coupling_size_MHz": 0.196, "highest_NQR_line_MHz": 0.149}, "H5": {"Vzz_1e21_V_per_m2": 1.8, "asymmetry": 0.37, "isotope": "2H", "quadrupole_coupling_size_MHz": 0.124, "highest_NQR_line_MHz": 0.105}, "H6": {"Vzz_1e21_V_per_m2": 3.72, "asymmetry": 0.13, "isotope": "2H", "quadrupole_coupling_size_MHz": 0.257, "highest_NQR_line_MHz": 0.201}, "H7": {"Vzz_1e21_V_per_m2": 2.7, "asymmetry": 0.06, "isotope": "2H", "quadrupole_coupling_size_MHz": 0.186, "highest_NQR_line_MHz": 0.142}, "H8": {"Vzz_1e21_V_per_m2": 2.76, "asymmetry": 0.04, "isotope": "2H", "quadrupole_coupling_size_MHz": 0.191, "highest_NQR_line_MHz": 0.145}, "H9": {"Vzz_1e21_V_per_m2": 2.73, "asymmetry": 0.05, "isotope": "2H", "quadrupole_coupling_size_MHz": 0.188, "highest_NQR_line_MHz": 0.143}, "H10": {"Vzz_1e21_V_per_m2": 2.74, "asymmetry": 0.03, "isotope": "2H", "quadrupole_coupling_size_MHz": 0.189, "highest_NQR_line_MHz": 0.143}, "H11": {"Vzz_1e21_V_per_m2": 2.77, "asymmetry": 0.04, "isotope": "2H", "quadrupole_coupling_size_MHz": 0.192, "highest_NQR_line_MHz": 0.146}, "H12": {"Vzz_1e21_V_per_m2": 3.52, "asymmetry": 0.14, "isotope": "2H", "quadrupole_coupling_size_MHz": 0.243, "highest_NQR_line_MHz": 0.191}, "H13": {"Vzz_1e21_V_per_m2": 2.84, "asymmetry": 0.06, "isotope": "2H", "quadrupole_coupling_size_MHz": 0.196, "highest_NQR_line_MHz": 0.15}, "H14": {"Vzz_1e21_V_per_m2": 2.85, "asymmetry": 0.05, "isotope": "2H", "quadrupole_coupling_size_MHz": 0.197, "highest_NQR_line_MHz": 0.151}, "O1": {"Vzz_1e21_V_per_m2": 15.4, "asymmetry": 0.35, "isotope": "17O", "quadrupole_coupling_size_MHz": 9.56, "highest_NQR_line_MHz": 2.8}, "O2": {"Vzz_1e21_V_per_m2": -13.7, "asymmetry": 0.1, "isotope": "17O", "quadrupole_coupling_size_MHz": 8.49, "highest_NQR_line_MHz": 2.54}, "O3": {"Vzz_1e21_V_per_m2": 26.7, "asymmetry": 0.65, "isotope": "17O", "quadrupole_coupling_size_MHz": 16.6, "highest_NQR_line_MHz": 4.64}, "O4": {"Vzz_1e21_V_per_m2": 15.6, "asymmetry": 0.39, "isotope": "17O", "quadrupole_coupling_size_MHz": 9.64, "highest_NQR_line_MHz": 2.81}, "O5": {"Vzz_1e21_V_per_m2": -14.8, "asymmetry": 0.65, "isotope": "17O", "quadrupole_coupling_size_MHz": 9.18, "highest_NQR_line_MHz": 2.58}, "O6": {"Vzz_1e21_V_per_m2": -14.7, "asymmetry": 0.06, "isotope": "17O", "quadrupole_coupling_size_MHz": 9.07, "highest_NQR_line_MHz": 2.72}, "N": {"Vzz_1e21_V_per_m2": 7.56, "asymmetry": 0.67, "isotope": "14N", "quadrupole_coupling_size_MHz": 3.73, "highest_NQR_line_MHz": 3.43}, "Cl": {"Vzz_1e21_V_per_m2": -3.19, "asymmetry": 0.52, "Vzz_axis": "at 72° to the line to its nearest atom, an H", "isotope": "35Cl", "quadrupole_coupling_size_MHz": 6.3, "highest_NQR_line_MHz": 3.29}}}, "ground_state": {"method": "r²SCAN+rVV10", "program": "dft", "energy_above_hull_meV_per_atom": 231, "magnetic_order": "none"}, "notes_on_the_results": {"notes": ["By Löwdin's projections, Cl's p orbital along the axis of Vzz holds 1.95 electrons, and the two across it 1.86 each on average. These counts move charge from anions to cations, so they compare only between sites with like neighbours, and to about 0.03 electron. In our tests an imbalance of under 0.2 electron followed the gradient poorly.", "Where the asymmetry is near 1, Vzz's sign and axis say little.", "The remaining notes are on the crystal's structure and ground state.", "Its volume ends 5% smaller than in the measured structure from which it began. The calculation leaves out thermal and zero-point expansion."]}, "run_times": {"this_property": ["r²SCAN+rVV10 single point with electric field gradients (58 atoms, 84 k-points): 28 s on 16 vCPUs (Intel Xeon).", "r²SCAN+rVV10 single point (58 atoms, 84 k-points): 45 s on 16 vCPUs (Intel Xeon).", "Together these used 19 vCPU-minutes."]}}